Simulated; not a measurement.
{"formula": "Ti6NbBi", "space_group": "Amm2", "property": "relaxed structure and formation energy", "method": {"name": "r²SCAN", "program": "our DFT code", "known_error": "On alloys and other crystals with few anions or none in our tests, it missed measured formation enthalpies by 0.05 eV per atom and volumes by 1.5% on average. Its competing phases and elements may have used any of our builds. Put on one zero, their energies agreed within 0.13 meV per atom in nine of ten, but about one magnetic run in fifty ended in another state."}, "notes": ["DFT took every step of the relaxation. No distortion of lower symmetry was looked for, except any that an order of spins or orbitals brings, so the crystal may be unstable against one.", "The values with spin–orbit coupling rest on a further run, with no atom moved and the spins started along c. All the others leave it out. In our tests on six compounds, our DFT code and VASP differed by 0.01 eV per atom on average in the coupling's effect on the formation energy.", "The hull is built from a list of measured and predicted phases of these elements, in the same method. Most of those were relaxed by a learned potential and then loosely by DFT, which in a few left the potential's cell as it was.", "In our tests the cohesive energies of 22 transition metals missed by 0.4 eV per atom on average, and a compound carries its elements' errors in proportion.", "Without spin–orbit coupling, which lowers free atoms of Tl, Pb, Bi and Po, the cohesive energy is too high.", "The states at the Fermi level are averaged over about 0.1 eV.", "A label such as Ti1 counts that element's sites, in the structure's order.", "The formation energy is relative to ω-Ti (lower in r²SCAN than its usual form), bcc Nb and rhombohedral Bi.", "Our list of phases has no other structure of this formula, so none was compared.", "r²SCAN can give a metal moments that are too large, or that the real one lacks, and can choose the wrong order."], "caution": "Some of these results are doubtful; see the notes after them.", "structure": {"cell": {"a": 4.577, "b": 6.741, "c": 9.45}, "sites": [["Ti", "2a", 0, 0, 0], ["Ti", "2b", 0.5, 0, 0.2309], ["Ti", "4d", 0, 0.2213, 0.2451], ["Ti", "4e", 0.5, 0.2398, 0.4882], ["Nb", "2a", 0, 0, 0.4909], ["Bi", "2b", 0.5, 0, 0.7426]], "relaxed_in": "r²SCAN", "before_relaxation": {"source": "a calculated one from the Alexandria database", "space_group": "Amm2", "cell": {"a": 4.52, "b": 6.792, "c": 9.494}, "sites": [["Ti", "2a", 0, 0, 0], ["Ti", "2b", 0.5, 0, 0.2063], ["Ti", "4d", 0, 0.22, 0.2393], ["Ti", "4e", 0.5, 0.237, 0.4718], ["Nb", "2a", 0, 0, 0.4813], ["Bi", "2b", 0.5, 0, 0.7286]]}}, "values": {"formation_energy_eV_per_atom": -0.056, "energy_above_hull_meV_per_atom": 38, "cohesive_energy_eV_per_atom": 4.66, "band_gap_eV": 0.0, "states_at_fermi_level_per_eV_per_atom": 0.97, "unenhanced_sommerfeld_coefficient_mJ_per_K2_per_mol_of_atoms": 2.29, "density_g_per_cm3": 6.71, "volume_Å3_per_atom": 18.22, "magnetic_order": "antiferromagnetic", "kind_of_order_is_decided_in_this_method": true, "net_moment_μB_per_formula_unit": 0.0, "formation_energy_with_spin_orbit_eV_per_atom": -0.039, "band_gap_with_spin_orbit_eV": 0.0, "states_at_fermi_level_with_spin_orbit_per_eV_per_atom": 0.97, "dimensions_of_bonding": 3, "is_polar": true, "nearest_neighbours_Å": {"Ti–Ti": 2.74, "Ti–Nb": 2.76, "Ti–Bi": 2.9}, "neighbours": {"Ti1": "10 Ti at 2.76 to 3.16 Å, 2 Bi at 3.34 Å and 2 Nb at 3.37 Å", "Ti2": "10 Ti at 2.74 to 3.16 Å, 2 Nb at 3.36 Å and 2 Bi at 3.37 Å", "Ti3": "9 Ti at 2.74 to 3.35 Å, 2 Nb at 2.76 and 3.05 Å and 2 Bi at 2.96 Å", "Ti4": "2 Nb at 2.80 Å, 9 Ti at 2.89 to 3.35 Å and 2 Bi at 2.90 and 2.91 Å", "Nb": "12 Ti at 2.76 to 3.37 Å and 2 Bi at 3.30 Å", "Bi": "12 Ti (8 at 2.90 to 2.96 and 4 at 3.34 to 3.37 Å) and 2 Nb at 3.30 Å"}, "lowest_mixture_of_other_formulas": [{"formula": "Ti3Bi", "space_group": "C2/m", "share_of_atoms": 0.5, "formation_energy_eV_per_atom": -0.189, "structure_is_from": "our own calculations"}, {"formula": "Ti", "share_of_atoms": 0.375}, {"formula": "Nb", "share_of_atoms": 0.125}], "energy_above_that_mixture_meV_per_atom": 38}, "notes_on_the_results": {"notes": ["Started from a learned potential's guess instead, DFT relaxes the crystal into another form, which isn't clearly lower."]}, "run_times": {"relaxation_and_ground_state": ["The learned potential PET-MAD, first guess at the structure, which DFT may not use (8 atoms): 14 s on 4 vCPUs (AMD EPYC).", "Our DFT code, r²SCAN single point, 3 runs (8 atoms, spin-polarised): from 52 s (64 k-points) to 2.5 min (288 k-points, light settings) on 4 vCPUs (AMD EPYC), summing to 4.3 min.", "Our DFT code, r²SCAN single point, 5 runs (spin-polarised, light settings): from 69 s (8 atoms, 288 k-points) to 5.9 min (16 atoms, 180 k-points) on 16 vCPUs, summing to 12 min.", "Our DFT code, r²SCAN relaxation, 11 runs: from 14 s (8 atoms, 252 k-points, 8 steps) to 2.6 min (16 atoms, 144 k-points, spin-polarised, 8 steps) on 16 vCPUs (AMD EPYC), summing to 11 min.", "Our DFT code, r²SCAN relaxation (8 atoms, 96 k-points, spin-polarised, 5 steps): 43 s on 4 vCPUs (AMD EPYC).", "Our DFT code, r²SCAN single point, 16 runs (8 atoms, light settings): from 15 s (288 k-points) to 46 s (288 k-points, spin-polarised) on 4 vCPUs (AMD EPYC), summing to 9.5 min.", "Our DFT code, r²SCAN single point, 46 runs (spin-polarised): from 12 s (8 atoms, 288 k-points, light settings) to 75 s (16 atoms, 180 k-points, light settings) on 16 vCPUs, summing to 22 min.", "Our DFT code, r²SCAN single point with band energies (16 atoms, 324 k-points, bands at 162 k-points, spin-polarised): 1.7 min on 16 vCPUs (AMD EPYC).", "Our DFT code, r²SCAN single point with density of states (16 atoms, 105 k-points, 840-point k-mesh for the density of states, spin-polarised): 53 s on 16 vCPUs (AMD EPYC).", "Our DFT code, r²SCAN+SOC single point with density of states (16 atoms, 105 k-points, 840-point k-mesh for the density of states): 2.5 min on 16 vCPUs (AMD EPYC).", "Together these used 14 vCPU-hours."]}}